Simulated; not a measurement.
{"formula": "Li3Fe3CrO8", "space_group": "C2/m", "property": "effective masses", "method": {"name": "r²SCAN+U without spin–orbit coupling or phonons, as the bare bands' conductivity masses, averaged over each edge's carriers at 300 K", "program": "The DFT code and BoltzTraP2 26.3.1"}, "notes": ["A carrier's mass is the harmonic mean over directions.", "The distance to the next band is the least at one k-point, among the states within 0.1 eV of the edge.", "A density-of-states mass is that of one band with both spins which would hold as many carriers.", "The moments are held in their order, which a real crystal may have lost at 300 K. Another order, even of nearly the same energy, can halve or double a heavy mass.", "These masses can depend strongly on the U, and with the same U two codes differed by a quarter in one of our tests. Real carriers in such a crystal may hop as small polarons, which are left out.", "Coordinates of k are in the reciprocal axes of the conventional cell.", "The remaining notes are on the crystal's structure and ground state.", "In our tests on oxides, the gap in r²SCAN with a U missed measured ones by 0.5 eV on average, and was about as often too wide as too narrow.", "r²SCAN+U can choose the wrong magnetic order, or give one to a crystal that really has none.", "With a U, an order of the d orbitals can distort a crystal far more than it really does."], "caution": "Some of these results are doubtful; see the notes after them.", "structure": {"cell": {"a": 10.246, "b": 5.867, "c": 5.873, "beta": 124.93}, "sites": [["Li", "2a", 0, 0, 0], ["Li", "4e", 0.25, 0.25, 0], ["Fe", "2d", 0, 0.5, 0.5], ["Fe", "4f", 0.25, 0.25, 0.5], ["Cr", "2c", 0, 0, 0.5], ["O", "4i", 0.2331, 0, 0.7193], ["O", "4i", 0.2626, 0, 0.2756], ["O", "8j", 0.0062, 0.2339, 0.2826]], "relaxed_in": "r²SCAN+U (U = 2.5 eV on Fe and 1 eV on Cr)", "starting_structure": "a calculated one from the Alexandria database"}, "values": {"electron_mass_mₑ": 4.6, "electron_masses_by_direction_mₑ": {"at 18° from c": 3.5, "along b": 4.8, "at 18° from the normal to the bc plane": 6.3}, "electron_density_of_states_mass_mₑ": 4.3, "effective_density_of_conduction_states_at_300_K_per_cm3": 2.2e+20, "conduction_bottom_at": "near k = (0, 0.71, 0)", "distance_to_the_next_conduction_band_of_its_spin_eV": 1.21, "distance_to_the_conduction_bottom_of_the_other_spin_eV": 1.22, "hole_mass_mₑ": 1.7, "hole_masses_by_direction_mₑ": {"along b": 0.92, "at 3° from a": 1.7, "at 3° from the normal to the ab plane": 7.8}, "hole_density_of_states_mass_mₑ": 2.3, "effective_density_of_valence_states_at_300_K_per_cm3": 9e+19, "valence_top_at": "zone-boundary point k = (1, 0, 0)", "distance_to_the_next_valence_band_of_its_spin_eV": 0.02, "distance_to_the_valence_top_of_the_other_spin_eV": 0.06}, "ground_state": {"method": "r²SCAN+U", "program": "dft", "energy_above_hull_meV_per_atom": 83, "magnetic_order": "ferrimagnetic", "kind_of_order_is_decided_in_this_method": false}, "notes_on_the_results": {"notes": ["HSE06 puts the valence top at zone-boundary point k = (0.5, 0.5, −0.5), so the holes' masses may differ from these.", "The gap of these bands, 0.72 eV, is well under HSE06's, 2.03, but HSE06 can overstate the gaps of such compounds, so either may be the nearer.", "The remaining notes are on the crystal's structure and ground state.", "The crystal's structure is within 0.1 Å of space group R-3m.", "The crystal's relaxation began in space group R-3m with 15 atoms in the primitive cell, and didn't keep that symmetry.", "The magnetic order is undecided, since the lowest states are too close to rank with confidence."], "on_the_method": {"known_error": "We have no test on magnets or on bands as narrow as its electrons', whose masses depend strongly on the functional and the U, and whose real carriers often hop as small polarons."}}, "run_times": {"this_property": ["r²SCAN+U single point with band energies, 5 runs (15 atoms, 300 k-points, spin-polarised): from 28 s (bands at 100 k-points) to 47 s (bands at 320 k-points) on 16 vCPUs (Intel Xeon), summing to 3.0 min.", "BoltzTraP2, band interpolation and Boltzmann transport (15 atoms, 7 bands, 620 irreducible k-points): 13 s on 4 vCPUs (Intel Xeon).", "Together these used 49 vCPU-minutes."]}}